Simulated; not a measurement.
{"formula": "Ti2I3Br", "space_group": "Pmn2_1", "property": "magnetic ground state among collinear orders", "method": {"name": "r²SCAN+U+rVV10 (U = 1.4 eV on Ti)", "program": "dft", "known_error": "On oxides and halides with a U in our tests, it told rightly whether a magnet has a net moment or is an antiferromagnet in 158 of 184, missed measured ordered moments by 0.3 μB on average, and gave an order to 10 of 11 that really have none. Its competing phases and elements may have used any of our builds. Put on one zero, their energies agreed within 0.13 meV per atom in nine of ten, but about one magnetic run in fifty ended in another state."}, "notes": ["The moments are spins alone, and a site's is that within a sphere whose radius is about 0.4 of its atom's shortest bond.", "A label such as Ti1 counts that element's sites, in the structure's order.", "The values with spin–orbit coupling rest on a further run, with no atom moved and the spins started along c. All the others leave it out.", "In our tests on five chlorides and bromides, the gap in r²SCAN with a U was up to 1.5 eV too narrow."], "caution": "Some of these results are doubtful; see the notes after them.", "structure": {"cell": {"a": 4.127, "b": 7.118, "c": 13.483}, "sites": [["Ti", "2a", 0, -0.0889, -0.0031], ["Ti", "2a", 0, 0.5788, 0.5], ["I", "2a", 0, 0.251, 0.3705], ["I", "2a", 0, 0.2517, 0.874], ["I", "2a", 0, 0.9204, 0.6216], ["Br", "2a", 0, 0.583, 0.1046]], "relaxed_in": "r²SCAN+U+rVV10 (U = 1.4 eV on Ti)", "starting_structure": "a calculated one, made by putting other elements into a structure from the Materials Project or the Crystallography Open Database and relaxing it with the learned potential PET-OMat"}, "values": {"magnetic_order": "antiferromagnetic", "kind_of_order_is_decided_in_this_method": true, "net_moment_μB_per_formula_unit": 0.0, "site_moments_μB": {"Ti1": [1.62, -1.62], "Ti2": [1.63, -1.63]}, "with_spin_orbit": {"sizes_of_spin_moments_μB": {"Ti": 1.63}}, "without_it_on_the_same_k_points": {"sizes_of_spin_moments_μB": {"Ti": 1.63}}, "list_of_orders": [{"order": "the ground state's order (spins opposed in all of the Ti1–Ti2 pairs at 4.08 Å, none at 7.07 Å, all at 7.14 Å and none at 7.16 Å)", "energy_meV_per_magnetic_atom": -10.3}, {"order": "spins opposed in all of the Ti1–Ti2 pairs at 4.08 Å, all at 7.07 Å, all at 7.14 Å and all at 7.16 Å", "energy_meV_per_magnetic_atom": -10.3}, {"order": "spins opposed in half of the Ti1–Ti2 pairs at 4.08 Å, none at 7.07 Å, half at 7.14 Å and all at 7.16 Å", "energy_meV_per_magnetic_atom": -10.3}, {"order": "spins opposed in half of the Ti1–Ti2 pairs at 4.08 Å, all at 7.07 Å, half at 7.14 Å and all at 7.16 Å", "energy_meV_per_magnetic_atom": -10.3}, {"order": "parallel spins", "energy_meV_per_magnetic_atom": 0}]}, "ground_state": {"method": "r²SCAN+U+rVV10", "program": "dft", "energy_above_hull_meV_per_atom": 10}, "notes_on_the_results": {"notes": ["By their coarse meshes of k-points, the list's energies can be several meV off.", "The crystal's relaxation moved far from the starting structure.", "Spins are opposed in all of the Ti1–Ti2 pairs at 4.05 Å and in none of the Ti1–Ti1 pairs at 4.13 Å. The spins form alternating (100) layers, 2.1 Å apart.", "This is the lowest state found from 24 collinear starts. The list's distances and energies, per Ti, are from rougher runs with fewer k-points, on the structure relaxed from parallel spins. With the two compared states relaxed and with the full k-points, this state lies 11.4 meV per Ti below parallel spins. The list leaves out further states, from −10.2 up.", "The electrons with a U may settle in several states, and this is the lowest that a search found in this cell."]}}